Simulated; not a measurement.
{"formula": "BiIn3S4", "space_group": "Cc", "property": "large polarons", "method": {"name": "r²SCAN+rVV10, by Fröhlich's model and Feynman's solution of it, from the band masses, the Born charges and the vibrations at Γ, with the response to a field in r²SCAN", "program": "dft", "known_error": "In our tests on six simple semiconductors and halides, the electrons' coupling lay within 20% of the value that follows from measurements in five (listed by Devreese, arXiv:cond-mat/0004497) and was half of it in CuCl (whose measured phonon we took from memory), and holes, edges of d or f bands and compounds of Pb, Bi or Po weren't tested."}, "notes": ["Spin–orbit coupling is left out. Where an edge is made of the levels of Bi or In, other than s levels, it can change that carrier's mass severalfold, and the other values change with the mass.", "Masses are in electron masses, at the polar phonons' energy from each band edge, and α is the Fröhlich coupling. The model leaves out short-range forces, which can trap a carrier whatever its α.", "Here k is in the reciprocal vectors of the cell that is given.", "The remaining notes are on the crystal's structure and ground state.", "With spin–orbit coupling a gap in r²SCAN+rVV10 is usually too narrow, so it needn't be nearer the real one than the gap without."], "caution": "Some of these results are doubtful; see the notes after them.", "values": {"electron_frohlich_coupling": 0.552, "electron_polaron_binding_meV": 15, "electron_polaron_mass_m_e": 0.26, "hole_frohlich_coupling": 1.25, "hole_polaron_binding_meV": 33, "hole_polaron_mass_m_e": 1.6, "mean_longitudinal_polar_phonon_meV": 26}, "structure": {"cell": {"a": 13.401, "b": 7.148, "c": 8.696, "beta": 102.54}, "sites": [["Bi", "4a", 0, 0.0901, 0], ["In", "4a", 0.0297, 0.3911, 0.7802], ["In", "4a", 0.278, 0.0822, 0.6333], ["In", "4a", 0.3022, 0.3843, 0.287], ["S", "4a", 0.1734, 0.3974, 0.6315], ["S", "4a", 0.1995, 0.0974, 0.3321], ["S", "4a", 0.3701, 0.2204, 0.0705], ["S", "4a", 0.453, 0.2276, 0.7365]], "relaxed_in": "r²SCAN+rVV10", "starting_structure": "a calculated one from the Alexandria database"}, "ground_state": {"method": "r²SCAN+rVV10", "program": "dft", "energy_above_hull_meV_per_atom": 118, "magnetic_order": "none"}, "notes_on_the_results": {"notes": ["ε∞ is 9.55 and ε₀ is 17.6, and 1/ε∞ − 1/ε₀, as a mean over directions, is 0.0473. The longitudinal polar modes that screen most lie between 10 and 39 meV. One mean stands for them only roughly.", "Electrons, at Γ: the conductivity mass is 0.23, and α uses ⟨√m⟩² = 0.24. Summed over the polar modes, α is 0.55, and with a mean phonon of 26 meV the length √(ħ/2mω) is 24.6 Å. The polaron is bound by 14.7 meV, and its mass is 0.26.", "Holes, at a point near k = (0, 0.11, 0): the conductivity mass is 1.3, and α uses ⟨√m⟩² = 1.2. Summed over the polar modes, α is 1.25, and with a mean phonon of 26 meV the length √(ħ/2mω) is 11.1 Å. The polaron is bound by 33.4 meV, and its mass is 1.6. With the band's anisotropy, the coupling adds to the polaron's mass, to first order, as α = 1.40 would in a round band. By direction and band, the masses run from about 0.75 to 4.2 or more, so one mass stands for them only roughly. At 0.42 Å⁻¹ from this edge the band is still within 0.05 eV of it, where even the heaviest fitted mass would put it 0.16 eV away. So the band is flatter along that way than the model takes it to be, or has another valley there, and these carriers' values are rough.", "Each band within 0.12 eV of an edge is calculated out to 0.4 Å⁻¹ from it, and interpolated smoothly between the calculated directions. The conductivity mass is from the carriers' mean squared speed in those bands, by Boltzmann's weights. Their kT is set to two fifths of the phonons' energy, so that a parabolic band's current would be carried at that energy.", "For the coupling and the range of masses, a band is taken as a parabola in each direction, which understates α and the polaron's mass where it flattens further out. Where it doesn't reach the phonons' energy, the parabola is fitted where it comes nearest to that, and is rough. In the coupling, a split-off band counts by its Boltzmann factor at 300 K, or is left out if it's over 0.04 eV away and flat in some direction. A polaron's mass is the conductivity mass times the factor that Feynman's whole solution gives for the ellipsoid that best fits its band.", "With so narrow a calculated gap, ε∞ and a light band's mass can be far off, and the polarons' values with them.", "The remaining notes are on the crystal's structure and ground state.", "Spin–orbit coupling narrows the gap in r²SCAN+rVV10 little, if at all. In our tests on such compounds of Pb, Bi or Po, that gap was typically 20 to 30% narrower than HSE06's, which may itself be too wide."]}, "run_times": {"this_property": ["r²SCAN+rVV10 finite-difference Γ-point phonons with their ground state (16 atoms, 72 k-points): 6.9 min on 16 vCPUs (AMD EPYC).", "r²SCAN DFPT permittivity and Born charges with their ground state (16 atoms, 72 k-points, 180-point k-mesh for the density and further k-points of its own for the field's response): 3.0 min on 16 vCPUs (AMD EPYC).", "r²SCAN+rVV10 single point with band energies, 5 runs (16 atoms, 72 k-points): from 8 s (bands at 1 k-point) to 34 s (bands at 197 k-points) on 16 vCPUs (AMD EPYC), summing to 96 s.", "r²SCAN+rVV10 single point with band energies (16 atoms, 72 k-points, bands at 197 k-points): 2.2 min on 4 vCPUs (Intel Xeon).", "Together these used 3.2 vCPU-hours."]}}